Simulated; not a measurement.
{"formula": "Li3VO4·8H2O", "space_group": "P1", "property": "large polarons", "method": {"name": "r²SCAN+rVV10, by Fröhlich's model and Feynman's solution of it, from the band masses, the Born charges and the vibrations at Γ, with the response to a field in r²SCAN", "program": "dft", "known_error": "In our tests on six simple semiconductors and halides, the electrons' coupling lay within 20% of the value that follows from measurements in five (listed by Devreese, arXiv:cond-mat/0004497) and was half of it in CuCl (whose measured phonon we took from memory), and holes, edges of d or f bands and compounds of Pb, Bi or Po weren't tested."}, "notes": ["Masses are in electron masses, at the polar phonons' energy from each band edge, and α is the Fröhlich coupling. The model leaves out short-range forces, which can trap a carrier whatever its α.", "Here k is in the reciprocal vectors of the cell that is given.", "The remaining notes are on the crystal's structure and ground state.", "In a chromate or an alkali metal's vanadate, the gap in r²SCAN+rVV10 can be too wide, as four were by 15 to 23% in our tests."], "structure": {"cell": {"a": 5.859, "b": 6.448, "c": 7.229, "alpha": 88.92, "beta": 89.54, "gamma": 88.95}, "sites": [["Li", "1a", 0, 0, 0], ["Li", "1a", 0.0929, 0.6165, 0.4833], ["Li", "1a", 0.5005, 0.1096, 0.7679], ["V", "1a", 0.5861, 0.4913, 0.2692], ["O", "1a", 0.0109, 0.4978, 0.7251], ["O", "1a", 0.0135, 0.911, 0.4967], ["O", "1a", 0.0862, 0.1641, 0.2063], ["O", "1a", 0.0871, 0.7135, 0.0332], ["O", "1a", 0.166, 0.1067, 0.7874], ["O", "1a", 0.4223, 0.5956, 0.4433], ["O", "1a", 0.523, 0.6169, 0.0643], ["O", "1a", 0.523, 0.2338, 0.25], ["O", "1a", 0.5633, 0.9733, 0.5354], ["O", "1a", 0.5668, 0.4042, 0.7547], ["O", "1a", 0.6655, -0.0041, 0.9816], ["O", "1a", 0.8719, 0.5117, 0.3106], ["H", "1a", 0.0373, 0.5794, 0.8374], ["H", "1a", 0.0469, 0.9996, 0.3866], ["H", "1a", 0.1147, 0.0334, 0.6757], ["H", "1a", 0.1188, 0.2533, 0.7661], ["H", "1a", 0.2513, 0.1968, 0.2172], ["H", "1a", 0.2521, 0.6789, 0.0523], ["H", "1a", 0.4992, 0.482, 0.6482], ["H", "1a", 0.4997, 0.8379, 0.5005], ["H", "1a", 0.538, 0.486, 0.8683], ["H", "1a", 0.541, 0.0693, 0.4269], ["H", "1a", 0.6115, 0.0846, 0.086], ["H", "1a", 0.6153, 0.8529, 0.0143], ["H", "1a", 0.8461, 0.9268, 0.5139], ["H", "1a", 0.8467, 0.4645, 0.73], ["H", "1a", 1.0018, 0.2916, 0.2442], ["H", "1a", 1.0032, 0.6399, 0.1337]], "relaxed_in": "r²SCAN+rVV10", "starting_structure": "a calculated one from the Materials Project"}, "values": {"electron_frohlich_coupling": null, "electron_polaron_binding_meV": null, "electron_polaron_mass_m_e": null, "hole_frohlich_coupling": null, "hole_polaron_binding_meV": null, "hole_polaron_mass_m_e": null, "mean_longitudinal_polar_phonon_meV": 86}, "ground_state": {"method": "r²SCAN+rVV10", "program": "dft", "energy_above_hull_meV_per_atom": 0, "magnetic_order": "none"}, "notes_on_the_results": {"notes": ["ε∞ is 2.38 and ε₀ is 5.23, and 1/ε∞ − 1/ε₀, as a mean over directions, is 0.230. The longitudinal polar modes that screen most lie between 32 and 400 meV. One mean stands for them only roughly.", "Electrons, at the zone-boundary point k = (0.5, 0.5, 0.5): the conductivity mass is 13, and α uses ⟨√m⟩² = 17. Summed over the polar modes, α is 13.12, and with a mean phonon of 86 meV the length √(ħ/2mω) is 1.6 Å. The polaron is bound by 1820 meV, and its mass is 11000. With the band's anisotropy, the coupling is taken to add to the polaron's mass as α = 15.30 would in a round band. By direction and band, the masses run from about 7.6 to 53 or more, so one mass stands for them only roughly. The polaron's binding and mass are unsure, since so strongly coupled a carrier may well trap itself and hop, which a large polaron's model doesn't describe. None of these numbers for the electrons counts as a value, since in r²SCAN+rVV10 another valley at the zone-boundary point k = (0.5, 0.5, 0), or a flat stretch of the band, lies within 0.05 eV of their edge, and the model leaves that out.", "Holes, at the zone-boundary point k = (0.5, 0.5, 0): the conductivity mass is 11, and α uses ⟨√m⟩² = 15. Summed over the polar modes, α is 12.49, and with a mean phonon of 86 meV the length √(ħ/2mω) is 1.7 Å. The polaron is bound by 1670 meV, and its mass is 4200. By direction and band, the masses run from about 9.0 to 38 or more, so one mass stands for them only roughly. The polaron's binding and mass are unsure, since so strongly coupled a carrier may well trap itself and hop, which a large polaron's model doesn't describe. None of these numbers for the holes counts as a value, since in r²SCAN+rVV10 another valley at the zone-boundary point k = (0, 0.5, 0), or a flat stretch of the band, lies within 0.05 eV of their edge, and the model leaves that out."]}, "run_times": {"this_property": ["r²SCAN+rVV10 finite-difference Γ-point phonons with their ground state (32 atoms, 36 k-points): 9.9 min on 16 vCPUs (AMD EPYC).", "r²SCAN DFPT permittivity and Born charges with their ground state (32 atoms, 36 k-points, further k-points of its own for the field's response): 15 s on 16 vCPUs (AMD EPYC).", "r²SCAN+rVV10 single point with band energies, 8 runs (32 atoms, 36 k-points): from 8 s (bands at 7 k-points) to 66 s (bands at 189 k-points) on 16 vCPUs, summing to 2.6 min.", "Together these used 3.4 vCPU-hours."]}}